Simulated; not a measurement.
{"formula": "C18H34CoN4O14", "space_group": "P-1", "property": "band gap and magnetic moments under pressure", "method": {"name": "r²SCAN+rVV10, from cells of slightly less and more volume with the shape and atoms relaxed, at 0 K", "program": "dft", "known_error": "In our tests of r²SCAN on nine mostly stiff crystals without moments, the gap's dE/d ln V was on average 1.0 eV from the measured one and its dE/dP 7 meV per GPa, though a soft crystal's error per GPa can be many times that, and those tests say nothing of a magnet's slopes."}, "notes": ["Its molecules, chains or layers are only weakly bound to one another, so the modulus, and any slope per GPa, is rough.", "The remaining notes are on the crystal's structure and ground state.", "Without a U, the gap in r²SCAN+rVV10 of a compound with moments on an open d shell can be several times too narrow.", "r²SCAN+rVV10 can choose the wrong magnetic order, or give one to a crystal that really has none."], "caution": "Some of these results are doubtful; see the notes after them.", "structure": {"cell": {"a": 7.285, "b": 9.028, "c": 10.28, "alpha": 92.8, "beta": 94.49, "gamma": 113.15}, "sites": [["N", "2i", 0.1807, 0.9609, 0.369], ["N", "2i", 0.2547, 0.1906, 0.5086], ["H", "2i", 0.0794, 0.6712, 0.9409], ["H", "2i", 0.11, 0.7572, 0.2439], ["H", "2i", 0.1365, 0.5043, 0.1159], ["H", "2i", 0.1423, 0.0199, 0.2945], ["H", "2i", 0.1861, 0.5995, 0.419], ["H", "2i", 0.1787, 0.5975, 0.687], ["H", "2i", 0.2313, 0.2511, 0.431], ["H", "2i", 0.3188, 0.9067, 0.0461], ["H", "2i", 0.3213, 0.2542, 0.5969], ["H", "2i", 0.3271, 0.0182, 0.6907], ["H", "2i", 0.3508, 0.7823, 0.7717], ["H", "2i", 0.3897, 0.0913, 0.0179], ["H", "2i", 0.3657, 0.6555, 0.9875], ["H", "2i", 0.3942, 0.4069, 0.7957], ["H", "2i", 0.4314, 0.6741, 0.6571], ["H", "2i", 0.4109, 0.5445, 0.2773], ["H", "2i", 0.4632, 0.7311, 0.128], ["Co", "1a", 0, 0, 0], ["C", "2i", 0.0831, 0.3762, 0.0846], ["C", "2i", 0.1205, 0.2857, 0.1973], ["C", "2i", 0.1609, 0.8063, 0.3444], ["C", "2i", 0.1725, 0.3511, 0.9607], ["C", "2i", 0.2014, 0.7226, 0.4413], ["C", "2i", 0.2406, 0.0399, 0.4907], ["C", "2i", 0.2639, 0.7991, 0.5703], ["C", "2i", 0.2826, 0.9558, 0.5934], ["C", "2i", 0.3085, 0.7094, 0.678], ["O", "2i", 0.0553, 0.1331, 0.1814], ["O", "2i", 0.1324, 0.2091, 0.9139], ["O", "2i", 0.2124, 0.3672, 0.3023], ["O", "2i", 0.2782, 0.4743, 0.9067], ["O", "2i", 0.2834, 1.0007, 0.0531], ["O", "2i", 0.4161, 0.7593, 0.0436], ["O", "2i", 0.4724, 0.3618, 0.7439]], "relaxed_in": "r²SCAN+rVV10", "starting_structure": "a measured one from the Crystallography Open Database"}, "values": {"gap_slope_with_pressure_meV_per_GPa": -27.1, "gap_slope_with_log_volume_eV": 0.44, "least_direct_gap_slope_with_log_volume_eV": 0.43, "log_moment_slope_with_log_volume": null, "hydrostatic_bulk_modulus_GPa": 16.2}, "ground_state": {"method": "r²SCAN+rVV10", "program": "dft", "energy_above_hull_meV_per_atom": 94, "band_gap_eV": 1.94, "magnetic_order": "ferromagnetic", "kind_of_order_is_decided_in_this_method": false}, "notes_on_the_results": {"notes": ["With 2% less and more volume (steps of 0.02 in ln V), and the shape and atoms relaxed, in the same magnetic order, the pressure changes by +0.35 and −0.30 GPa, which is a bulk modulus of 16.2 GPa. Each 1% of volume changes a by 0.52%, b by 0.11% and c by 0.32%, and the angles too.", "The r²SCAN+rVV10 gap changes by −9 meV when squeezed and by +9 meV when stretched, so dE/d ln V is 0.44 eV and dE/dP is −27.1 meV per GPa.", "The gap stays direct, so the least direct gap has nearly the same slope.", "The moments are too weak for a slope, at 0.044 μB per atom. From the squeezed cell to the stretched one, the integral of the spin density's size is 0.044, 0.044 and 0.044 μB per atom.", "A slope of under 1 eV in the volume is within the method's error, so even its sign is unsure.", "The remaining notes are on the crystal's structure and ground state.", "Its volume ends 6% smaller than in the measured structure from which it began. The calculation leaves out thermal and zero-point expansion.", "The magnetic order is undecided, since the lowest states are too close to rank with confidence. The spins lie 7.3 Å or more apart and hardly couple, so they would be paramagnetic at all but the lowest temperatures."]}, "run_times": {"this_property": ["r²SCAN+rVV10 relaxation in a fixed cell, 11 runs (71 atoms, 72 k-points, spin-polarised): from 2.4 min (4 steps) to 11 min (9 steps) on 16 vCPUs (Intel Xeon), summing to 78 min.", "r²SCAN+rVV10 single point with band energies, 3 runs (71 atoms, 72 k-points, bands at 37 k-points, spin-polarised): 2.2 to 3.5 min each on 16 vCPUs (Intel Xeon), summing to 8.1 min.", "Together these used 23 vCPU-hours."]}}